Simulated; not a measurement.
{"formula": "Rh3PtSn4", "space_group": "Pm", "property": "Mössbauer parameters", "of": {"nucleus": "119Sn"}, "method": {"name": "r²SCAN", "program": "dft", "known_error": "In our tests its isomer shifts missed 27 measured ones by 0.12 mm/s on average, and its splittings were typically a quarter off, and too large for tin(II)."}, "notes": ["The parameters are for atoms at rest. Velocities are for the γ ray of 23.87 keV. The splitting has the sign of eQVzz, for the excited level's tabulated quadrupole moment Q of −132 mb (Stone, IAEA, INDC(NDS)-0833, 2021). A site's number counts its element's sites in the structure's order.", "The isomer shift is against CaSnO₃ or SnO₂, from the density at the nucleus by a straight line that is fitted to the measured shifts of 27 sites. How well it ranks similar crystals hasn't been tested.", "Spin–orbit coupling is left out, which can move the gradients at and beside Pt and Sn. In our tests it moved some heavy elements' by next to nothing, and Bi's in Bi₂Se₃ by over half.", "Where the asymmetry is near 1, the signs and Vzz's axis say little."], "structure": {"cell": {"a": 5.746, "b": 3.975, "c": 6.667, "beta": 90.17}, "sites": [["Rh", "1a", 0, 0, 0], ["Rh", "1a", 0.4993, 0, 0.0609], ["Rh", "1b", 0.0119, 0.5, 0.5654], ["Pt", "1b", 0.515, 0.5, 0.5042], ["Sn", "1a", 0.2921, 0, 0.6985], ["Sn", "1a", 0.8029, 0, 0.3651], ["Sn", "1b", 0.2167, 0.5, 0.1909], ["Sn", "1b", 0.7205, 0.5, 0.8786]], "relaxed_in": "r²SCAN", "starting_structure": "a guess, made by putting other elements into another crystal's structure, and relaxing or resizing it with learned potentials"}, "values": {"sites": {"Sn1": {"isomer_shift_mm_per_s": 1.75, "quadrupole_splitting_mm_per_s": 0.43, "Vzz_1e21_V_per_m2": -4.53, "asymmetry": 0.95, "Vzz_axis": "at 20° to its shortest bond (to Rh)"}, "Sn2": {"isomer_shift_mm_per_s": 1.72, "quadrupole_splitting_mm_per_s": 0.63, "Vzz_1e21_V_per_m2": 6.61, "asymmetry": 0.97}, "Sn3": {"isomer_shift_mm_per_s": 1.73, "quadrupole_splitting_mm_per_s": -0.61, "Vzz_1e21_V_per_m2": 7.09, "asymmetry": 0.48, "Vzz_axis": "at 81° to its shortest bond (to Rh)"}, "Sn4": {"isomer_shift_mm_per_s": 1.76, "quadrupole_splitting_mm_per_s": -0.88, "Vzz_1e21_V_per_m2": 10.5, "asymmetry": 0.29, "Vzz_axis": "at 88° to its shortest bond (to Rh)"}}, "mean_isomer_shift_mm_per_s": 1.74}, "ground_state": {"method": "r²SCAN", "program": "dft", "energy_above_hull_meV_per_atom": 0, "magnetic_order": "none"}, "notes_on_the_results": {"notes": ["At Sn2 the asymmetry is so near 1 that the quadrupole splitting and Vzz have no sign.", "By Löwdin's projections, Sn2's valence shell holds 1.41 s and 2.55 p electrons, of which the p orbital along the axis of Vzz holds 0.82 electrons, and the two across it 0.86 each on average; Sn3's valence shell holds 1.41 s and 2.53 p electrons, of which the p orbital along the axis of Vzz holds 0.80 electrons, and the two across it 0.86 each on average; Sn4's valence shell holds 1.41 s and 2.51 p electrons, of which the p orbital along the axis of Vzz holds 0.78 electrons, and the two across it 0.86 each on average. These counts move charge from anions to cations, so they compare only between sites with like neighbours, and to about 0.03 electron. In our tests an imbalance of under 0.2 electron followed the gradient poorly. In a few test crystals an s electron was worth about +3.6 mm/s of shift, and a p electron −0.4."]}, "run_times": {"this_property": ["r²SCAN single point with electric field gradients, 2 runs (8 atoms): 35 s (1,210 k-points) and 52 s (2,520 k-points) on 16 vCPUs (AMD EPYC).", "r²SCAN single point (8 atoms, 560 k-points): 15 s on 16 vCPUs (AMD EPYC).", "Together these used 27 vCPU-minutes."]}}